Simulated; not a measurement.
{"formula": "Ti6Ni5Cu", "space_group": "P-1", "property": "orbital make-up of the electronic states", "method": {"name": "r²SCAN, with Löwdin's projections of the states", "program": "our DFT code", "known_error": "In our tests on 61 crystals, our DFT code and VASP agreed within 0.05 eV on a centre and 1 point on a share nine times in ten, but another choice of orbitals often changes a share by 10 to 60% of itself, and typically moves a centre by 0.1 eV, or by 0.3 for an early metal's d and 0.7 for a metal's p."}, "notes": ["Our DFT code projects the states on free atoms' orbitals, made orthogonal by Löwdin's method, and our own script averages over energy, so counts and shares are approximate.", "A shell's centre is the mean energy of the middle 80% of its filled states, over all its element's atoms, and its marks are the means around their 10% and 90% points. Its count includes its share of the bonds, so a formally empty shell has one too.", "Energies are from the Fermi level, and states are counted down to −12 eV, or −17 for Ti 3d. A shell may have gaps between its marks, so its centre is a mean and needn't be a level. Weight in a distant band can pull a mark far out, and the centre too.", "Densities of states are of both spins, and are converged to about 5%, except beside narrow peaks and in dips. Those at the Fermi level are averaged over about 0.1 eV, so beside a steep edge they take in its tail.", "The rest of the states lies in shells that aren't named, such as most elements' outer s, or in no orbital, as between the atoms. Most metals' empty p shells aren't projected on, so their neighbours' counts and shares take in part of that weight.", "The remaining notes are on the crystal's structure and ground state.", "r²SCAN can give a metal moments that are too large, or that the real one lacks, and can choose the wrong order."], "caution": "The crystal's structure or ground state is in some doubt; see the notes after the results.", "values": {"filled_shells": {"Ti 3d": {"electrons_per_atom": 3.0, "centre_eV": -2.04, "lower_mark_eV": -4.1, "upper_mark_eV": -0.3}, "Ni 3d": {"electrons_per_atom": 8.8, "centre_eV": -2.45, "lower_mark_eV": -3.6, "upper_mark_eV": -1.2}, "Cu 3d": {"electrons_per_atom": 9.6, "centre_eV": -3.6, "lower_mark_eV": -4.2, "upper_mark_eV": -2.3}}, "states_at_the_fermi_level_per_eV_per_atom": 0.78, "mean_states_per_eV_per_atom_in_ranges_from_the_fermi_level": {"−1.5 to 0 eV": 0.86, "−0.3 to 0 eV": 0.9, "0 to 0.3 eV": 0.81, "0 to 1.5 eV": 1.04}, "shares_at_the_fermi_level_percent": {"Ti 3d": 59, "Ni 3d": 21, "Cu 3d": 2, "the rest": 18}, "states_at_the_fermi_level_per_eV_per_atom_of_its_element": {"Ti 3d": 0.92, "Ni 3d": 0.4, "Cu 3d": 0.15}}, "structure": {"cell": {"a": 4.258, "b": 6.271, "c": 7.145, "alpha": 115.98, "beta": 106.54, "gamma": 90.44}, "sites": [["Ti", "2i", 0.1351, 0.4072, 0.3299], ["Ti", "2i", 0.178, 0.9299, 0.3646], ["Ti", "2i", 0.4722, 0.2249, 0.9581], ["Ni", "1a", 0, 0, 0], ["Ni", "2i", 0.393, 0.7998, 0.6815], ["Ni", "2i", 0.395, 0.3864, 0.6865], ["Cu", "1c", 0, 0.5, 0]], "relaxed_in": "r²SCAN", "starting_structure": "a calculated one from the Alexandria database"}, "ground_state": {"method": "r²SCAN", "program": "our DFT code", "energy_above_hull_meV_per_atom": 35, "magnetic_order": "antiferromagnetic", "kind_of_order_is_decided_in_this_method": false}, "notes_on_the_results": {"notes": ["Within 1.5 eV of the Fermi level the density of states, per eV and atom and averaged over about 0.1 eV, is highest (1.30) at +0.60 eV. Within 1.5 eV of the Fermi level it is lowest (0.66) at −1.30 eV.", "The remaining notes are on the crystal's structure and ground state.", "The magnetic order is undecided, since the lowest states are too close to rank with confidence."]}, "run_times": {"this_property": ["Our DFT code, r²SCAN single point with density of states (24 atoms, 180 k-points, 1,020-point k-mesh for the density of states, spin-polarised): 4.2 min on 16 vCPUs (AMD EPYC)."]}}